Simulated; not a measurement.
{"formula": "Pr3EuAl4O12", "space_group": "C2", "property": "effective masses", "method": {"name": "r²SCAN without spin–orbit coupling or phonons, as the bare bands' conductivity masses, averaged over each edge's carriers at 300 K", "program": "Our DFT code and BoltzTraP2 26.3.1"}, "notes": ["A carrier's mass is the harmonic mean over directions.", "The distance to the next band is the least at one k-point, among the states within 0.1 eV of the edge.", "A density-of-states mass is that of one band with both spins which would hold as many carriers.", "Spin–orbit coupling on its heavy atoms can change the masses markedly.", "Real 4f levels, which are left out, can lie within the gap, and then take the place of a band edge.", "The moments are held in their order, which a real crystal may have lost at 300 K. Another order, even of nearly the same energy, can halve or double a heavy mass.", "Values are capped at 50 mₑ. A heavier mass is only rough, and the interpolation's noise can make it far too light.", "The calculated cell is nearly 2 copies of a smaller one. That folds the bands, so the next band can be the same one, brought from another wavevector.", "The remaining notes are on the crystal's structure and ground state.", "Pr is calculated as trivalent, with its 4f electrons held in the core, so their moment and levels are left out. Its PAW file is pslibrary's, regenerated with an added f projector that was set by agreement with VASP.", "Beside the open 4f shell of trivalent Ce, Eu or Yb, the gap in r²SCAN usually opens at the 4f levels, and was 4 to 8 times too narrow in our tests on five oxides.", "r²SCAN can choose the wrong magnetic order, or give one to a crystal that really has none."], "caution": "Some of these results are doubtful; see the notes after them.", "values": {"electron_mass_mₑ": 11, "electron_masses_by_direction_mₑ": {"at 2° from a": 5.0, "along b": 16, "at 2° from the normal to the ab plane": "over 50"}, "electron_density_of_states_mass_mₑ": 8.5, "effective_density_of_conduction_states_at_300_K_per_cm3": 6.2e+20, "distance_to_the_next_conduction_band_of_its_spin_eV": 4.66, "distance_to_the_conduction_bottom_of_the_other_spin_eV": 3.92, "hole_mass_mₑ": 4.6, "hole_masses_by_direction_mₑ": {"at 6° from [10−1]": 3.4, "along b": 4.2, "at 6° from [101]": 9.2}, "hole_density_of_states_mass_mₑ": 4.5, "effective_density_of_valence_states_at_300_K_per_cm3": 2.4e+20, "distance_to_the_next_valence_band_of_its_spin_eV": 0.02, "distance_to_the_valence_top_of_the_other_spin_eV": 0.09}, "structure": {"cell": {"a": 9.188, "b": 5.354, "c": 9.191, "beta": 109.4}, "sites": [["Pr", "2a", 0, 0, 0], ["Pr", "4c", 0.2499, 0.4944, 0.2514], ["Eu", "2b", 0, 0.5003, 0.5], ["Al", "4c", 0.1244, 0.9961, 0.3759], ["Al", "4c", 0.1258, 0.4966, 0.8741], ["O", "2a", 0, 0.548, 0], ["O", "2b", 0, 0.0568, 0.5], ["O", "4c", 0.0116, 0.2452, 0.2368], ["O", "4c", 0.0141, 0.7422, 0.7321], ["O", "4c", 0.2332, 0.7425, 0.5135], ["O", "4c", 0.2382, 0.2494, 0.0146], ["O", "4c", 0.2473, 0.9444, 0.2492]], "relaxed_in": "r²SCAN", "starting_structure": "a guess, made by putting other elements into another crystal's structure, and relaxing or resizing it with learned potentials"}, "ground_state": {"method": "r²SCAN", "program": "our DFT code", "energy_above_hull_meV_per_atom": 7, "magnetic_order_without_the_4f_moments_of_Pr": "ferromagnetic", "kind_of_order_is_decided_in_this_method": false}, "notes_on_the_results": {"notes": ["Electrons: 4.96 mₑ at 2° from a, 16.3 along b and 83 at 2° from the normal to the ab plane, with a harmonic mean of 10.9. Their density-of-states mass, that of one band with both spins which would hold as many carriers as all their valleys do, is 8.52 mₑ. At the edge's own wavevector, the next band of its spin lies 6.20 eV higher. Among the states within 0.1 eV of the edge, that vertical distance falls to about 4.66 eV. The other spin's edge lies about 3.92 eV higher.", "The gap of these bands, 0.31 eV, is well under HSE06's, 2.44, so their edges may be other states than the real ones, or have other shapes.", "The remaining notes are on the crystal's structure and ground state.", "The crystal's relaxation began in space group R32 with 20 atoms in the primitive cell, and didn't keep that symmetry.", "r²SCAN puts Eu's filled 4f levels too high, which narrows the gap of a compound of divalent Eu or closes it, and its volume can be 5% too small. It also binds trivalent Eu too weakly, by about 0.6 eV for each Eu atom beyond its usual error, in our test against measurement. Pr's filled 4f level can really lie above the anions' bands, and narrow the gap greatly.", "Its Eu has a moment of about 6 μB, which marks it as trivalent, or nearly so. The real trivalent ion has no moment in its ground state, since its orbital moment, which is left out here, cancels its spin. r²SCAN also puts its one empty majority-spin 4f level at or just above the Fermi level, which closes any real gap or makes it far too narrow.", "The magnetic order is undecided, since the lowest states are too close to rank with confidence."], "on_the_method": {"known_error": "We have no test on magnets or on bands as narrow as its electrons' and holes', whose masses depend strongly on the functional, and whose real carriers often hop as small polarons."}}, "run_times": {"this_property": ["Our DFT code, r²SCAN single point with band energies, 6 runs (20 atoms, 196 k-points, spin-polarised): from 15 s (bands at 2 k-points) to 99 s (bands at 320 k-points) on 16 vCPUs, summing to 6.1 min.", "BoltzTraP2, band interpolation and Boltzmann transport (20 atoms, 14 bands, 503 irreducible k-points): 8 s on 4 vCPUs (AMD EPYC).", "Together these used 99 vCPU-minutes."]}}